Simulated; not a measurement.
{"formula": "Rh2Sn", "space_group": "Pnma", "property": "magnetocrystalline anisotropy and orbital moments", "method": {"name": "r²SCAN with spin–orbit coupling, in the projected form, by second variation, summed by tetrahedra, without the spins' canting", "program": "dft", "known_error": "On 20 ferromagnetic metals in our tests, given their measured structures and orders, it had the measured easy direction for 16 and the anisotropy constant within a factor of two for 10, but another order can reverse its sign. r²SCAN has no unique form for spins that can tilt. On 60 random magnets with small cells, in the DFT code but with smearing, older PAW data and coarser k-meshes, the spin–orbit part in its multicollinear form, which we trust less, differed from the projected form's by a median of 21%, and had the other sign for 6."}, "notes": ["The anisotropy is for 0 K, and includes the dipolar energy. We haven't tested the orbital moments against measurements.", "An element's sites are numbered as they come in the structure."], "caution": "Some of these results are doubtful; see the notes after them.", "values": {"anisotropy_constant_MJ_per_m3": 0.086, "anisotropy_energy_meV_per_magnetic_atom": 0.013, "easy_axis": "a", "hard_axis": "b", "direction_is_clear_of_the_k_point_error": false, "spin_magnetisation_T": 0.08, "orbital_moments_μB": {"spins along a": {"Rh1": 0.019, "Rh2": 0.001}, "spins along c": {"Rh1": 0.018, "Rh2": 0.008}}}, "structure": {"cell": {"a": 5.544, "b": 4.235, "c": 8.039}, "sites": [["Rh", "4c", 0.0463, 0.25, 0.2245], ["Rh", "4c", 0.1688, 0.25, 0.5694], ["Sn", "4c", 0.1907, 0.25, 0.8988]], "relaxed_in": "r²SCAN", "starting_structure": "a measured one from the Crystallography Open Database"}, "ground_state": {"method": "r²SCAN", "program": "dft", "energy_above_hull_meV_per_atom": 0, "magnetic_order": "ferromagnetic", "kind_of_order_is_decided_in_this_method": false}, "notes_on_the_results": {"notes": ["Spin–orbit coupling is added to the collinear state by second variation. In r²SCAN the spin moments within atomic spheres are Rh1 0.22, Rh2 0.15 μB.", "The easiest direction comes out as a. Spins along c cost 0.0127 meV per magnetic atom more, and along b, the hardest, 0.0597. The barrier between the first two is K = 0.086 MJ/m³, to within about 0.058 from the k-points and how they are summed. K is too near its error, so which direction is easier isn't settled.", "In meV per magnetic atom, the energy along c less that along a is made of +0.0021 from spin–orbit coupling in second variation with smearing, +0.0106 from removing the smearing and +0.0001 from the dipolar fields between the atoms (without a sample's shape). Half the change in each element's spin–orbit energy is Rh −0.0007, Sn −0.0011. That splits what two elements cause together equally between them, and would add up to the first part if second order were exact. Here the shares add up to −0.0018, which is far from it, so they are at best a rough guide to which element causes the anisotropy.", "Orbital moments are means over a site's atoms, projected on orthogonalised (Löwdin) atomic orbitals, in second variation, and positive where parallel to the atom's spin.", "The anisotropy field 2|K|/M would be 2.61 T and the hardness 3.96, but no field, magnetic hardness or energy product is given as a value, since K's sign isn't settled.", "The dipolar part is summed over the spin density of the run without spin–orbit coupling. It leaves out each atom's field on itself, taking an atom to be all the points that lie nearest to it.", "In its projected form, r²SCAN sees the spin density only along the direction that is being tested, so a tilt of the spins away from that direction has no exchange field. Symmetry lets the spins cant when they lie along some of these directions. The projected form leaves out the energy of that canting, which can exceed the whole anisotropy, and reverse its sign.", "The finest k-mesh has 2,520 points. The directions' energies are summed on it by tetrahedra, which have no smearing but converge more slowly with the k-mesh. The density, the spin and orbital moments and the elements' shares have a Gaussian smearing of 0.1 eV. The PAW data and the cutoff, of 495 eV, are the defaults of the DFT code.", "The remaining notes are on the crystal's structure and ground state.", "The magnetic order is undecided, since the lowest states are too close to rank with confidence. DFT often gives a metal weak moments that the real one lacks, so this one's may not be real."]}, "run_times": {"this_property": ["r²SCAN single point (12 atoms, 315 k-points, spin-polarised): 48 s on 8 vCPUs (Intel Xeon).", "NumPy and SciPy, dipolar sum over the spin density: 11 s on 8 vCPUs (Intel Xeon).", "r²SCAN single point with force-theorem magnetic anisotropy, continued from the converged state (12 atoms, 315 k-points, 2,520-point k-mesh for the non-self-consistent bands, spin-polarised): 10 min on 8 vCPUs (Intel Xeon).", "Together these used 89 vCPU-minutes."]}}